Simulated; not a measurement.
{"formula": "HfZr2Pd4P4", "space_group": "Pm", "property": "plasma frequency and Fermi velocity", "method": {"name": "r²SCAN", "program": "The DFT code and BoltzTraP2 26.3.1", "known_error": "In our tests on 28 metals, its plasma frequencies missed the measured ones by 13% in the median and were mostly too high, most of all in the magnets Fe and FeSn, at 1.7 and 2.6 times the measured."}, "notes": ["BoltzTraP2 interpolated the bands from 819 irreducible k-points. The sums over the Fermi surface are at 300 K, without spin–orbit coupling. The plasma frequency is Drude's, unscreened. All electrons are taken to have one mean free path λ, which isn't calculated. Correlations that make electrons heavier are left out."], "caution": "Some of these results are doubtful; see the notes after them.", "structure": {"cell": {"a": 6.524, "b": 3.799, "c": 7.456, "beta": 90.37}, "sites": [["Hf", "1a", 0, 0, 0], ["Zr", "1b", 0.0694, 0.5, 0.3691], ["Zr", "1b", 0.5665, 0.5, 0.5168], ["Pd", "1a", 0.3867, 0, 0.2393], ["Pd", "1a", 0.891, 0, 0.6284], ["Pd", "1b", 0.1784, 0.5, 0.7506], ["Pd", "1b", 0.6811, 0.5, 0.1219], ["P", "1a", 0.2874, 0, 0.5591], ["P", "1a", 0.7795, 0, 0.3122], ["P", "1b", 0.2778, 0.5, 0.0614], ["P", "1b", 0.7731, 0.5, 0.8133]], "relaxed_in": "r²SCAN", "starting_structure": "a calculated one from the Open Quantum Materials Database"}, "values": {"plasma_frequency_eV": 1.17, "rms_fermi_velocity_1e5_m_per_s": 2.89, "resistivity_times_mean_free_path_1e-16_ohm_m2": 113, "lowest_plasma_frequency_eV": 0.95, "highest_plasma_frequency_eV": 1.37, "resistivity_times_mean_free_path_along_best_axis_1e-16_ohm_m2": 94.6, "resistivity_times_mean_free_path_along_worst_axis_1e-16_ohm_m2": 184}, "ground_state": {"method": "r²SCAN", "program": "dft", "energy_above_hull_meV_per_atom": 11, "magnetic_order": "none"}, "notes_on_the_results": {"notes": ["The plasma frequency is 1.37 eV at 21° from [101], 1.14 along b and 0.95 at 13° from [10−1], with a root mean square of 1.17. On their own k-mesh, these sums have 0.10 states per eV and atom at the Fermi level.", "The resistivity times λ is 94.6 × 10⁻¹⁶ Ω m² along b, 95.1 at 24° from [101] and 184 at 16° from [10−1], with a harmonic mean of 113.", "In this method it has few carriers, whose number rests on a slight overlap of the bands, so these figures are only rough."]}, "run_times": {"this_property": ["r²SCAN single point with band energies, 5 runs (11 atoms, 240 k-points): from 16 s (bands at 110 k-points) to 34 s (bands at 320 k-points) on 16 vCPUs (AMD EPYC), summing to 2.4 min.", "BoltzTraP2, band interpolation and Boltzmann transport, 3 runs (11 atoms, 4 bands): from 2 s (110 irreducible k-points) to 5 s (819 irreducible k-points) on 4 vCPUs (AMD EPYC), summing to 10 s.", "Together these used 39 vCPU-minutes."]}}